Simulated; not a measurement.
{"material": "amorphous Fe₆₀B₂₀P₁₂Co₈", "nominal_atomic_percent": {"B": 20.0, "Co": 8.0, "Fe": 60.0, "P": 12.0}, "how_its_cells_were_made": "The learned potential PET-OMat-S 1.0 cooled 4 melts of about 100 atoms (starting temperature 2600 to 2800 K) at 72 to 76 K/ps, with its pressure corrected to DFT's, to 45% of their starting temperature, and then to 300 K in a few ps. VASP, in r²SCAN at one k-point, with collinear spin from a ferromagnetic start, then relaxed each glass's atoms and volume at 0 K. So fast a quench leaves more disorder than a real glass has, and the composition may really crystallise or unmix.", "cell": "Number 2 of 2. One cell's values scatter about the glass's.", "atoms_in_the_cell": {"B": 20, "Co": 8, "Fe": 60, "P": 12}, "structure": {"method": "A learned potential's quench, relaxed in r²SCAN by VASP.", "cubic_cell_side_angstrom": 10.137, "positions_angstrom": {"B": [[0.77, 2.41, 8.74], [4.52, 5.34, 9.74], [1.02, 7.62, 2.89], [9.03, 4.26, 3.05], [2.42, 7.66, 1.69], [9.03, 10.12, 8.29], [7.44, 6.23, 1.11], [8.08, 3.15, 9.82], [5.85, 4.0, 1.93], [6.84, 2.35, 8.74], [5.94, 5.31, 8.44], [9.37, 8.37, 0.12], [0.25, 6.84, 4.36], [6.95, 8.52, 6.72], [3.92, 2.28, 9.72], [9.63, 2.65, 2.42], [2.42, 2.09, 5.93], [1.94, 3.47, 5.03], [0.78, 5.01, 0.23], [9.06, 1.04, 1.68]], "Co": [[3.07, 1.86, 7.84], [5.76, 9.76, 5.72], [7.24, 5.12, 2.76], [10.1, 8.82, 4.26], [5.03, 3.51, 8.55], [9.85, 9.19, 1.86], [9.84, 4.11, 8.91], [0.81, 5.44, 2.95]], "Fe": [[0.14, 3.21, 4.23], [8.74, 1.06, 3.71], [6.63, 4.59, 0.16], [8.98, 6.85, 2.63], [8.86, 1.97, 8.1], [3.65, 1.15, 1.61], [9.97, 7.28, 6.42], [0.39, 8.46, 8.48], [5.62, 4.52, 6.34], [3.35, 7.44, 9.73], [7.55, 8.23, 1.17], [1.26, 5.33, 5.52], [9.84, 2.44, 0.4], [4.66, 0.31, 3.59], [5.12, 6.07, 1.62], [4.35, 0.26, 9.59], [0.79, 3.25, 6.81], [2.63, 5.62, 0.97], [5.44, 7.22, 5.7], [4.19, 6.05, 7.83], [8.68, 9.89, 6.28], [2.16, 9.41, 0.67], [2.07, 1.57, 10.05], [3.36, 6.71, 3.24], [2.39, 3.91, 9.22], [5.84, 2.16, 0.42], [0.79, 0.83, 7.47], [2.85, 2.14, 3.73], [0.67, 7.07, 0.77], [2.56, 9.59, 8.37], [7.27, 6.47, 7.21], [7.82, 0.83, 10.09], [4.43, 8.67, 1.67], [9.05, 5.32, 4.86], [4.09, 3.75, 0.95], [6.82, 0.23, 8.0], [1.27, 6.02, 8.57], [0.84, 1.03, 4.9], [4.61, 2.19, 5.57], [7.65, 2.73, 1.86], [4.94, 4.78, 3.84], [7.54, 4.15, 8.0], [6.1, 6.95, 9.65], [6.58, 0.32, 2.06], [1.46, 3.42, 1.64], [2.16, 7.66, 5.17], [7.98, 7.7, 5.09], [1.01, 1.11, 2.31], [6.77, 2.2, 6.63], [7.94, 8.4, 8.62], [9.08, 4.7, 1.08], [5.32, 2.46, 3.02], [8.87, 6.4, 9.51], [2.32, 9.4, 3.18], [3.02, 0.13, 5.74], [0.08, 0.23, 9.95], [3.18, 3.96, 6.71], [7.36, 3.33, 4.54], [5.18, 8.36, 7.93], [6.2, 7.61, 3.25]], "P": [[9.5, 5.28, 7.19], [2.47, 7.52, 7.44], [4.17, 8.57, 4.48], [9.05, 2.18, 5.81], [6.61, 1.17, 4.4], [4.63, 0.48, 7.33], [3.61, 5.82, 5.57], [6.85, 5.71, 4.8], [6.14, 9.26, 10.03], [0.96, 9.23, 6.15], [8.11, 9.07, 3.27], [2.82, 4.4, 3.06]]}}, "density": {"method": "The volume that VASP's r²SCAN gave after the learned potential's quench.", "known_error": "Against 31 measured amorphous metals it was 3% high on average, and its root-mean-square error in a change was 9%.", "g_per_cm3": 7.03}}